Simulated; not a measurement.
{"formula": "SrCuScS3", "space_group": "Cmcm", "property": "point defect", "of": {"defect": "Sr vacancy"}, "method": {"name": "r²SCAN supercell at one k-point, searched from several starting structures in PBEsol, corrected for its size, and set against HSE06's band edges", "program": "VASP 6.6.1, with our DFT code for the band edges and the permittivity, and pydefect 0.10.1 for the correction", "known_error": "This sort of defect wasn't checked systematically, but donors' levels deeper than 0.1 eV were 0.4 eV from measured ones on average, and anion vacancies' 0.6 eV, and localised holes were up to 0.8 eV too deep; formation energies were 0.5 eV off for Schottky and Frenkel pairs, nearly all in halides, and a like calculation of neutral oxygen vacancies was 0.8 eV off."}, "notes": ["Charges from +2 to −2 were calculated, in a supercell of 60 atoms whose images lie 9.7 Å apart. There, at one mean-value k-point, away from Γ, VASP relaxed 26 defect structures with PBEsol, and then, with r²SCAN, the best at each charge that the defect held. A relaxation stops, often at its first step in the second functional, once it is predicted to gain under 4 meV more in the first or 8 meV in the second, and that gain is counted. One that runs out of steps may have up to 50 meV left. The size correction (after Kumagai and Oba) uses a static permittivity of 13 to 21 by axis.", "At a charge of 0 or above, the vacancy's holes can bond the anions around it in many ways. So further starting structures brought those anions together, or moved one towards the empty site. The most promising new structures, if any, were also relaxed in r²SCAN, and count where it finds them clearly lower. A still lower one isn't ruled out.", "The remaining notes are on the crystal's structure and ground state.", "r²SCAN puts Cu's and Ag's filled d levels too high, so such a compound's gap is typically 0.6 to 1.1 eV too narrow, and can close."], "caution": "Some of these results are doubtful; see the notes after them.", "structure": {"cell": {"a": 3.827, "b": 12.906, "c": 9.744}, "sites": [["Sr", "4c", 0, 0.2522, 0.25], ["Cu", "4c", 0, 0.5292, 0.25], ["Sc", "4a", 0, 0, 0], ["S", "4c", 0, 0.9275, 0.25], ["S", "8f", 0, 0.3679, 0.5587]], "relaxed_in": "r²SCAN", "starting_structure": "a calculated one, made by putting other elements into a structure from the Materials Project or the Crystallography Open Database and relaxing it with the learned potential PET-OMat"}, "values": {"host_band_gap_eV": 1.89, "stable_charges": [0, -1, -2], "further_charges_may_be_stable": true, "transition_levels": [{"charges": "0/-1", "above_valence_band_eV": null, "below_conduction_band_eV": null}, {"charges": "-1/-2", "above_valence_band_eV": 0.26, "below_conduction_band_eV": 1.62}], "formation_energy_with_fermi_level_at_valence_band_top_eV": {"0": null, "-1": 1.66, "-2": 1.93}, "formation_energy_with_fermi_level_in_mid_gap_eV": 0.04, "growth_for_these_energies": {"favours_the_defect": "most", "chemical_potentials_from_elements_at_0_K_eV": {"Sr": -4.92}, "in_equilibrium_with": ["solid Cu₂ScS₄ from our own calculations", "solid SrSc₂S₄ from the Materials Project"]}, "opposite_growth": {"chemical_potentials_from_elements_at_0_K_eV": {"Sr": -3.69}, "in_equilibrium_with": ["elemental Cu", "solid SrS from the Materials Project", "solid SrSc₂S₄ from the Materials Project"], "adds_to_formation_energy_eV": 1.24}, "unpaired_electrons": {"-1": 1, "-2": 0}}, "ground_state": {"method": "r²SCAN", "program": "our DFT code", "energy_above_hull_meV_per_atom": 0, "magnetic_order": "none"}, "notes_on_the_results": {"notes": ["Aligned by the mean electrostatic potential, HSE06's valence-band top lies 0.56 eV below r²SCAN's, and its conduction-band bottom 0.16 eV above r²SCAN's, whose gap is 1.17 eV with the supercell's settings. Unless it is said below, a deep level stays put while those edges move, so its depth changes by that edge's shift.", "The level (0/−1) isn't given: a further hole may well be held like the one before it, but this method can't show how deeply. At the level (−1/−2) the hole is localised on a single Cu (one with 4 S neighbours), though it is at the point of spreading. Its energy is taken from the orbital that it empties, in the distorted cell with that orbital filled, since r²SCAN would spread it out, and moves with the valence-band top from r²SCAN to HSE06. In our tests holes that spread this far over their neighbours came out 0.2 to 0.3 eV too deep in a cell of the usual size. So this acceptor may really be shallow. It isn't known whether the defect can turn positive.", "At a charge of −2, its 8 nearest S (at first 2.96 to 3.36 Å away) move about 0.05 Å outwards, and its 3 nearest Cu (at first 3.46 to 3.57 Å away) move by under 0.05 Å on average. At a charge of −1 the defect has the localised hole. 35% of its orbital is on one Cu, with 20% in all on two S nearby. The Cu's 4 bonds to S, of 2.27 to 2.33 Å, shorten by 0.03 Å.", "At a charge of 0 it or the atoms near it can rearrange, but the best such structure that was found misses being stable by 0.67 eV where it comes nearest: its 8 nearest S (at first 2.96 to 3.36 Å away) move by up to 0.1 Å outwards and 0.7 Å inwards, and its 3 nearest Cu (at first 3.46 to 3.57 Å away) move about 0.05 Å inwards, and two S have formed a bond of 2.16 Å.", "The following capture's numbers are only for information, and aren't settled, since the carrier is loosely trapped, and in GaN such a one's emission came out 0.8 eV too low. At a charge of −1 the defect can capture an electron from the conduction-band bottom, which frees 1.63 eV. The atoms then move, by 2.1 amu^½ Å in mass-weighted distance, and give 0.39 eV to phonons, so the emission peaks at 1.23 eV. Of that relaxation, 0.17 eV is the correction for the cell's size, mostly for the ions' polarisation beyond it. The motion and its forces are only those within the cell. By the forces that set off that motion, the phonons' mean energy is 31 meV, and so the Huang–Rhys factor is 13. That makes the band 0.26 eV wide at half its height in the cold, and 0.35 eV at 300 K. The two states' parabolas cross 0.97 eV up, which is the classical barrier to capture without light. Any error in HSE06's gap passes into these energies.", "These numbers aren't settled, and are only for information. With the Fermi level at the valence-band top, the formation energy came out at 1.63 eV or less at a charge of 0. A bound isn't a run's energy, but that of the next charge with a weakly bound carrier added.", "With the Fermi level at the valence-band top, the formation energy is 2.47 eV at a charge of +2. By these runs that charge is never stable, and in a larger cell the defect may not keep it.", "With the Fermi level less than 0.93 eV below the conduction-band bottom its energy is below zero, so it would form until it had pushed the Fermi level back."]}, "run_times": {"this_property": ["Our DFT code, r²SCAN single point (12 atoms, 48 k-points): 9 s on 4 vCPUs (Intel Xeon).", "Our DFT code, HSE06 single point with band energies (12 atoms, 96 k-points, bands at 1 k-point): 73 s on 16 vCPUs (AMD EPYC).", "Our DFT code, r²SCAN single point with band energies (12 atoms, 96 k-points, bands at 4 k-points): 16 s on 4 vCPUs (Intel Xeon).", "Our DFT code, r²SCAN DFPT Γ-point phonons, permittivity and Born charges with their ground state (12 atoms, 96 k-points, further k-points of its own for the field's response): 53 s on 16 vCPUs (AMD EPYC).", "pydefect, finite-size charge corrections, 19 runs: 2 to 4 s each on 4 vCPUs, summing to 44 s.", "Its runs, timed or not, include those on the perfect crystal, and any on an element, but not those behind its hull of competing phases."]}}